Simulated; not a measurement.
{"formula": "NiPd4In", "space_group": "C2/m", "property": "magnetic ground state among collinear orders", "method": {"name": "r²SCAN", "program": "dft", "known_error": "On metals of V to Ni other than oxides and halides in our tests, it told rightly whether a magnet has a net moment or is an antiferromagnet in 82 of 96, made strong magnets' net moments 14% too large on average, and gave moments to 13 of 22 that have no magnetic order. Its competing phases and elements may have used any of our builds. Put on one zero, their energies agreed within 0.13 meV per atom in nine of ten, but about one magnetic run in fifty ended in another state."}, "notes": ["The moments are spins alone, and a site's is that within a sphere whose radius is about 0.4 of its atom's shortest bond.", "A label such as Pd1 counts that element's sites, in the structure's order.", "Moments that are too large can reverse the polarisation's sign, as they do in iron.", "In our tests r²SCAN made most magnetic metals' net moments too large, a few by over half. A weak moment can be several times too large, and even a large one may not be real."], "caution": "Some of these results are doubtful; see the notes after them.", "structure": {"cell": {"a": 4.735, "b": 8.433, "c": 4.73, "beta": 107.08}, "sites": [["Ni", "2a", 0, 0, 0], ["Pd", "4g", 0, 0.334, 0], ["Pd", "4h", 0, 0.1618, 0.5], ["In", "2d", 0, 0.5, 0.5]], "relaxed_in": "r²SCAN", "starting_structure": "a calculated one from the Alexandria database"}, "values": {"magnetic_order": "ferromagnetic", "kind_of_order_is_decided_in_this_method": true, "net_moment_μB_per_formula_unit": 1.1, "magnetisation_T": 0.14, "site_moments_μB": {"Ni": 0.97, "Pd1": 0.09, "Pd2": 0.04}, "spin_polarisation_at_fermi_level_percent": -35, "list_of_orders": [{"order": "parallel spins", "energy_meV_per_magnetic_atom": 0}, {"order": "spins opposed in 1/4 of the Ni–Ni pairs at 4.73 Å and 1/4 at 4.84 Å", "energy_meV_per_magnetic_atom": 12.2}, {"order": "spins opposed in half of the Ni–Ni pairs at 4.73 Å and half at 4.84 Å", "energy_meV_per_magnetic_atom": 17.0}, {"order": "spins opposed in half of the Ni–Ni pairs at 4.73 Å and none at 4.84 Å", "energy_meV_per_magnetic_atom": 25}, {"order": "spins opposed in all of the Ni–Ni pairs at 4.73 Å and half at 4.84 Å", "energy_meV_per_magnetic_atom": 25}]}, "ground_state": {"method": "r²SCAN", "program": "dft", "energy_above_hull_meV_per_atom": 89}, "notes_on_the_results": {"notes": ["By their coarse meshes of k-points, the list's energies can be several meV off.", "The polarisation is averaged over about 0.1 eV, and is negative since it favours the minority spin.", "This is the lowest state found from nine collinear starts. The list's distances and energies, per Ni, are from rougher runs with fewer k-points, on the structure relaxed from parallel spins. With the two compared states relaxed and with the full k-points, the best other state of short period (spins opposed in half of the pairs at 4.73 Å and half at 4.84 Å) lies 20 meV per Ni higher. An order that turns over less often, as with two layers up and two down, or unevenly, as with one spin in four, lies closer to parallel spins, at +11.9 meV per Ni with the full k-points, but isn't counted as the best other state. The list leaves out further states, from +32 up."]}}